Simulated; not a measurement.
{"fragment": "F", "formula": "F", "covered_by": "N*, 6 in the cell, or 6.0 a nm²", "face": "Rh(111)", "about": "Part of a network of reactions for the thermal atomic layer deposition of Rh on itself. The slab was cut from the crystal at rev-vdW-DF2's lattice (a = 3.811 Å), and is 6.6 Å thick, with its lowest 50% of atoms held. In rev-vdW-DF2's tests of this slab with Cl, CO and an adatom, a finer k-mesh than the energies' moved an energy of adsorption by up to 0.01 eV (0.6%), a wider cell (where the site was the same) by 0.04 eV (2.1%), and more held layers by 0.06 eV (3.0%), where the percentages are of those energies' mean size. The clean slab has no moment in rev-vdW-DF2, but r²SCAN+rVV10 has a magnetic state that is 3 meV an atom lower, which isn't used.", "method": "Plane-wave PAW DFT in our DFT code. rev-vdW-DF2 made the structures and vibrations, from starts that learned potentials proposed, and r²SCAN+rVV10, optB88-vdW and RPBE are single points on those structures. optB88-vdW is close kin to rev-vdW-DF2, so their agreement shows little. RPBE has no dispersion, so it binds large fragments too weakly, to the slab and to each other. A star marks what is adsorbed. Energies are electronic, with no zero-point energy unless they say so. PET-MAD ran with D3 dispersion. The slab is Rh64, with its lowest 32 atoms held, in a cell of 1.01 nm² by 22.5 Å, with a dipole correction. Its k-mesh is 2×2 shifted for structures and 3×3 shifted for energies, which are extrapolated from a Gaussian smearing of 0.2 eV. Each energy had a search for lower electronic states. rev-vdW-DF2's also tested for a magnet, and the other methods have spin only where it found one. In a bond or a structure the slab's atoms are marked (s) and the layer's (l), and z is from the slab's highest atom under the layer alone. Atoms count as bonded within 1.22 times the sum of their covalent radii plus 0.1 Å, and hollows of different stacking aren't told apart. Wavenumbers are with the slab held still, so by the reduced mass the stretch of a bond to one of its atoms is too low, by up to about half where that atom is much the lighter. The layer is held still too, so the stretch of a heavy atom's bond to one of its light atoms can be several times too low. The layer's copies are spectators, and whatever the equation names is added to them. Every structure has that same count, which stay whole on the slab but are arranged anew, and its energy is taken against the layer alone, as its own search arranged it, which needn't be the lowest way. What is added can squeeze the spectators into the rest of a small cell, which can cost more than on a wide face at this coverage. Only a metal atom that is added, bare or in a complex, may bond to spectators, and not if one of its ligands is their like. Any other bond to one counts as another species, and so as another step. Whether such a layer would form, or last at a process's temperature, isn't tested here.", "the_layer_alone_in_rev-vdW-DF2": {"copies_by_their_bonds": {"N to 3 Rh": 6}}, "known_errors": ["Against 9 binding energies of H, O and small molecules on Ru, Rh and Ir, derived from measurements, the mean absolute error was 0.33 eV (29% of the mean size) in rev-vdW-DF2, 0.49 (43%) in r²SCAN+rVV10, 0.33 (29%) in optB88-vdW and 0.29 (25%) in RPBE. In rev-vdW-DF2, all of them were too strong. RPBE's error is mostly that of NH₃ and two alkanes, which it binds too weakly or not at all. In rev-vdW-DF2, 7 differences between them of over 0.2 eV (0.61 on average) were 25% off, and 100% had the right sign. So rev-vdW-DF2 missed our pass mark (0.2 eV and 25%, with differences under 50% off and 85% right in sign). Trends between faces are barely tested. No measured case had a halogen, a precursor or a large ligand, or was on Mo or a compound.", "That check is of clean faces. Among spectators only two values were checked, water's binding among O on Ru and CO's barrier to burning among O on Rh (with 0.44 of a layer, against the measured 0.5), and the mean absolute error was 0.18 eV (20% of the mean size) in rev-vdW-DF2, 0.33 (37%) in r²SCAN+rVV10, 0.18 (21%) in optB88-vdW and 0.27 (30%) in RPBE. These are too few for a pass.", "A lower arrangement may exist. A fragment that is no step's reactant has seldom had such a start.", "Of 161 random states and tops on covered faces, a search twice as long from another seed found one lower by over 0.1 eV for 29 (18%), by 1.12 eV at most, and only a higher one for 25. It found one for 1 of the 2 that had none.", "In 14 random cases with no spin in the narrower cells, VASP's r²SCAN+rVV10 gave the saddles' heights over their two ends within 0.008 eV of this program's on average (1.0% of their mean size), and 0.04 eV at worst."], "search": "The learned potential PET-MAD relaxed 56 starts, and then 32 changes to the lowest. Another learned potential relaxed the lowest again. DFT relaxed 6 of the proposed structures.", "reaction": "F(g) → F*", "its_energy_eV": {"covered": {"rev-vdW-DF2": -3.54, "r²SCAN+rVV10": -3.43, "optB88-vdW": -3.51, "RPBE": -3.03, "range": "0.51 eV, 15% of their mean size (0.11 eV without RPBE)", "signs": "agree"}, "clean": {"rev-vdW-DF2": -3.77, "r²SCAN+rVV10": -3.75, "optB88-vdW": -3.74, "RPBE": -3.23}}, "rise_from_the_clean_face_eV": {"rev-vdW-DF2": 0.23, "r²SCAN+rVV10": 0.32, "optB88-vdW": 0.24, "RPBE": 0.19, "range": "0.13 eV, 53% of their mean size (0.09 eV without RPBE)", "signs": "agree"}, "in_rev-vdW-DF2": {"bonded": "F to 1 Rh", "bonded_on_the_clean_face": "F to 3 Rh", "bonds_to_the_slab_Å": {"F1–Rh(s)": [1.94]}, "bader_charge_e": -0.56, "work_function_eV": {"the_layer_alone": 6.04, "with_it": 6.43}, "wavenumbers_cm-1": "90 104 483", "to_the_nearest_spectators_Å": ["F1–N(l) 3.27", "F1–N(l) 3.31", "F1–N(l) 4.09"], "structure_Å": "F1 0.00 0.00 1.72; Rh(s) 0.04 -0.04 -0.22; N(l) -2.79 1.54 1.00; N(l) 0.10 3.20 0.89; N(l) -2.55 -3.12 0.98"}, "run_times": ["a search for a fragment's layers with the learned potential PET-MAD (84 atoms): 974 s on 16 vCPUs (AMD EPYC).", "anneals by molecular dynamics, and relaxations with a learned potential, and not DFT (70 atoms): 98 s on one shared H100.", "relaxations with a learned potential, and not DFT, 2 runs (70 to 71 atoms): 1 s each on one shared H100.", "rev-vdW-DF2 relaxation of a slab in our DFT code, 11 runs (70 to 71 atoms): 37 to 162 s each on 16 vCPUs (AMD EPYC, Intel Xeon).", "rev-vdW-DF2 single point on a slab in our DFT code, with a search for lower electronic states, 3 runs (70 to 71 atoms): 51 to 329 s each on 16 vCPUs (AMD EPYC, Intel Xeon).", "a search for a fragment's poses with the learned potential PET-MAD (65 atoms): 36 s on 16 vCPUs (AMD EPYC).", "a search for a fragment's poses among spectators with the learned potential PET-MAD (71 atoms): 81 s on 16 vCPUs (AMD EPYC).", "r²SCAN+rVV10 single point on a slab in our DFT code, with a search for lower electronic states, 2 runs (70 to 71 atoms): 151 to 325 s each on 16 vCPUs (AMD EPYC, Intel Xeon).", "optB88-vdW single point on a slab in our DFT code, with a search for lower electronic states, 2 runs (70 to 71 atoms): 51 to 144 s each on 16 vCPUs (AMD EPYC, Intel Xeon).", "RPBE single point on a slab in our DFT code, with a search for lower electronic states, 2 runs (70 to 71 atoms): 34 to 36 s each on 16 vCPUs (AMD EPYC).", "rev-vdW-DF2 force constants of an adsorbate by finite differences in our DFT code (71 atoms): 108 s on 16 vCPUs (Intel Xeon)."]}